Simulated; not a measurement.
{"formula": "Ag2Cr3TaS8", "space_group": "P2/m", "property": "orbital make-up of the electronic states", "method": {"name": "r²SCAN, with Löwdin's projections of the states", "program": "our DFT code", "known_error": "In our tests on 61 crystals, our DFT code and VASP agreed within 0.05 eV on a centre and 1 point on a share nine times in ten, but another choice of orbitals often changes a share by 10 to 60% of itself, and typically moves a centre by 0.1 eV, or by 0.3 for an early metal's d and 0.7 for a metal's p."}, "notes": ["Our DFT code projects the states on free atoms' orbitals, made orthogonal by Löwdin's method, and our own script averages over energy, so counts and shares are approximate.", "A shell's centre is the mean energy of the middle 80% of its filled states, over all its element's atoms, and its marks are the means around their 10% and 90% points. Its count includes its share of the bonds, so a formally empty shell has one too.", "The shares of the highest filled and the lowest empty state are means over any states that are degenerate with them. Those within 0.3 eV can differ, since a flatter band nearby can outweigh that state.", "The rest of the states lies in shells that aren't named, such as most elements' outer s, or in no orbital, as between the atoms. Most metals' empty p shells aren't projected on, so their neighbours' counts and shares take in part of that weight.", "These states are calculated without spin–orbit coupling, which would split Ta 5d.", "The remaining notes are on the crystal's structure and ground state.", "r²SCAN can choose the wrong magnetic order, or give one to a crystal that really has none."], "caution": "The crystal's structure or ground state is in some doubt; see the notes after the results.", "values": {"filled_shells": {"Ag 4d": {"electrons_per_atom": 9.8, "centre_eV": -3.4, "lower_mark_eV": -4.8, "upper_mark_eV": -1.7}, "Cr 3d": {"electrons_per_atom": 4.7, "centre_eV": -2.28, "lower_mark_eV": -5.6, "upper_mark_eV": -0.8}, "Ta 5d": {"electrons_per_atom": 3.5, "centre_eV": null, "lower_mark_eV": null, "upper_mark_eV": -1.7}, "S 3p": {"electrons_per_atom": 4.7, "centre_eV": -3.22, "lower_mark_eV": -5.3, "upper_mark_eV": -0.9}}, "shares_within_0.3_eV_of_the_valence_band_top_percent": {"S 3p": 69, "Cr 3d": 14, "Ag 4d": 13, "Ta 5d": 1, "the rest": 3}, "shares_within_0.3_eV_of_the_conduction_band_bottom_percent": {"Ta 5d": 50, "Cr 3d": 22, "S 3p": 16, "Ag 4d": 1, "the rest": 10}, "shares_of_the_highest_filled_state_percent": {"S 3p": 84, "Ag 4d": 14, "the rest": 2}, "shares_of_the_lowest_empty_state_percent": {"Ta 5d": 46, "Cr 3d": 33, "S 3p": 7, "the rest": 15}}, "structure": {"cell": {"a": 6.023, "b": 6.927, "c": 6.454, "beta": 90.78}, "sites": [["Ag", "2i", 0, 0.2242, 0], ["Cr", "1g", 0.5, 0, 0.5], ["Cr", "2k", 0, 0.2535, 0.5], ["Ta", "1h", 0.5, 0.5, 0.5], ["S", "2m", 0.1702, 0, 0.7003], ["S", "2n", 0.1708, 0.5, 0.7207], ["S", "4o", 0.3295, 0.2473, 0.2868]], "relaxed_in": "r²SCAN", "starting_structure": "a calculated one from the Materials Project"}, "ground_state": {"method": "r²SCAN", "program": "our DFT code", "energy_above_hull_meV_per_atom": 17, "magnetic_order": "antiferromagnetic"}, "notes_on_the_results": {"notes": ["Part of Ta 5d lies far down, among the s bands, which pull its lower mark down to −10.9 eV, and can pull its centre too, which comes out at −4.37 eV, so neither is given as a value.", "Energies are from the valence-band top, and states are counted down to −12 eV, or −17 for Cr 3d, Ta 5d and S 3p. A shell may have gaps between its marks, so its centre is a mean and needn't be a level. Weight in a distant band can pull a mark far out, and the centre too.", "The remaining notes are on the crystal's structure and ground state.", "The crystal lies 17 meV per atom above another structure of this formula, one from the Materials Project in space group Pmna.", "Without a U, the gap in r²SCAN of a compound with moments on an open d shell can be several times too narrow."]}, "run_times": {"this_property": ["Our DFT code, r²SCAN single point with density of states (28 atoms, 45 k-points, 324-point k-mesh for the density of states, spin-polarised): 2.7 min on 16 vCPUs (AMD EPYC)."]}}